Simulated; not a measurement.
{"formula": "Gd2SiO5", "space_group": "P2_1/c", "property": "lattice thermal conductivity", "of": {"temperature_K": 300}, "method": {"name": "the phonons' Boltzmann equation with three-phonon, four-phonon and isotope scattering but none by spins, and wave-like tunnelling between branches, on forces from r²SCAN", "program": "The DFT code, phono3py 4.13 and FourPhonon 1.3, with our own scripts for the force constants", "known_error": "In our test of r²SCAN near 300 K on 44 crystals that are bonded in three dimensions, it lay typically 13% above single crystals' measured values and 50% above polycrystals', and one in ten was off by a factor of 2. None of those was a metal or a magnet, or held hydrogen."}, "notes": ["The crystal is taken as perfectly ordered, and any mixing of its elements on one kind of site, as in a solid solution, would usually lower the conductivity, and greatly if their masses differ widely.", "The conductivity is a mean over directions, for the perfect lattice as it is at 0 K, whether or not that survives to this temperature.", "The force constants were fitted to the forces in 70 randomly displaced supercells, with Born charges found by perturbation theory with PBEsol, on the crystal as relaxed in that.", "The forces are those of the antiferromagnetic state that was calculated, at 0 K. Heat that the spins carry is left out, and so is their scattering of phonons. That scattering would lower the lattice's part, above all where the spins are disordered. In our test at 300 K, MnF₂, MnO and MnTe, and NiO and Fe₂O₃ with a U, came out at 0.7 to 1.4 times their measured conductivities, but Cr₂O₃ at 3.4 times.", "The strongest bonds set the cubic forces' share, which says little of a loosely held atom.", "The carriers' medians are weighted by the heat that each mode carries, and that of the free path needn't be the product of the other two. These medians follow whichever modes still carry the heat, so more scattering can raise them.", "Branches are counted from the lowest at each wavevector.", "The phonons' mesh has 175 wavevectors, and a listed mode's share of the heat is that of all its equivalent wavevectors together. The modes nearest Γ also stand for the longer waves that the mesh misses, so their shares, and those of the lowest frequencies, depend on the mesh. The four-phonon rates are sampled at random, so the lifetime and share of a mode that is scattered mostly that way can be far off.", "Tunnelling between branches is in the conductivity, and is left out of the shares of the heat and of the medians. Tunnelling isn't calculated again for any figure in grains, with one isotope or without four-phonon scattering.", "The grains' walls are taken to scatter every phonon.", "The heat capacity and the diffusivity too are the vibrations' alone.", "Wavevectors q are in the reciprocal axes of the conventional cell.", "The remaining notes are on the crystal's structure and ground state.", "The gap in r²SCAN is typically 20 to 30% too narrow, by our tests.", "r²SCAN can choose the wrong magnetic order, or give one to a crystal that really has none."], "caution": "The crystal's structure or ground state is in some doubt; see the notes after the results.", "structure": {"cell": {"a": 9.138, "b": 7.045, "c": 6.749, "beta": 107.44}, "sites": [["Gd", "4e", 0.0258, 0.1246, 0.2338], ["Gd", "4e", 0.3858, 0.1462, 0.0831], ["Si", "4e", 0.2979, 0.5868, 0.039], ["O", "4e", 0.1152, 0.637, 0.9925], ["O", "4e", 0.1165, 0.1203, 0.948], ["O", "4e", 0.2949, 0.0695, 0.356], ["O", "4e", 0.3666, 0.0427, 0.7452], ["O", "4e", 0.404, 0.7311, 0.5494]], "relaxed_in": "r²SCAN", "starting_structure": "a calculated one from the Materials Project"}, "values": {"conductivity_W_per_m_K": 1.8, "conductivity_by_axis_W_per_m_K": {"a": 1.8, "b": 1.7, "c": 1.9}, "principal_conductivities_W_per_m_K": [1.7, 1.8, 1.9], "isotopically_pure_conductivity_W_per_m_K": 1.8, "conductivity_in_100_nm_grains_W_per_m_K": 1.6, "lattice_thermal_diffusivity_mm2_per_s": 0.76, "isochoric_heat_capacity_MJ_per_m3_K": 2.36, "heat_carriers": {"median_free_path_nm": 11, "median_speed_km_per_s": 2.7, "median_lifetime_ps": 3.9, "percent_of_heat_capacity_that_carries_half_the_heat": 0.64}, "frequency_below_which_heat_is_carried_cm-1": {"50%": 51, "90%": 288}, "percent_of_heat_by_frequency_cm-1": {"0 to 50": 47, "50 to 100": 24, "100 to 150": 11, "150 to 200": 4, "200 to 250": 3, "250 to 300": 2, "300 to 350": 1, "350 to 400": 2, "400 to 450": 2, "450 to 500": 1, "over 500": 4}, "percent_of_heat_by_branch": {"1": 20, "2": 28, "3": 16, "4": 2, "5": 1, "6": 1, "7 to 96": 32}, "modes_that_carry_the_most_heat": [{"branch": 3, "at": "q = (1/5, 0, 0)", "equivalent_wavevectors": 2, "frequency_cm-1": 42, "speed_km_per_s": 5.1, "lifetime_ps": 12, "percent_of_heat": 4.4}, {"branch": 1, "at": "q = (0, 1/5, 0)", "equivalent_wavevectors": 2, "frequency_cm-1": 30, "speed_km_per_s": 3.0, "lifetime_ps": 18, "percent_of_heat": 3.5}, {"branch": 2, "at": "q = (1/5, 0, −1/7)", "equivalent_wavevectors": 2, "frequency_cm-1": 29, "speed_km_per_s": 3.1, "lifetime_ps": 24, "percent_of_heat": 3.3}, {"branch": 2, "at": "q = (0, 0, 1/7)", "equivalent_wavevectors": 2, "frequency_cm-1": 25, "speed_km_per_s": 3.4, "lifetime_ps": 20, "percent_of_heat": 3.1}, {"branch": 2, "at": "q = (1/5, 0, 0)", "equivalent_wavevectors": 2, "frequency_cm-1": 27, "speed_km_per_s": 3.4, "lifetime_ps": 19, "percent_of_heat": 3.1}, {"branch": 3, "at": "q = (1/5, 0, −1/7)", "equivalent_wavevectors": 2, "frequency_cm-1": 52, "speed_km_per_s": 5.2, "lifetime_ps": 7.5, "percent_of_heat": 3.1}, {"branch": 2, "at": "q = (0, 1/5, 1/7)", "equivalent_wavevectors": 4, "frequency_cm-1": 39, "speed_km_per_s": 2.9, "lifetime_ps": 11, "percent_of_heat": 2.8}, {"branch": 3, "at": "q = (0, 0, 1/7)", "equivalent_wavevectors": 2, "frequency_cm-1": 43, "speed_km_per_s": 5.5, "lifetime_ps": 6.4, "percent_of_heat": 2.7}], "heat_capacity_weighted_anharmonic_linewidth_percent_of_frequency": 3.6, "cubic_forces_at_classical_thermal_displacements_percent_of_harmonic": 13, "four_phonon_percent_of_heat_carrying_phonons_scattering": 16, "tunnelling_percent_of_conductivity": 30}, "measured": ["Measured: thermal conductivity 3 W/(m K) (monoclinic P, single crystal).", "Measured: thermal conductivity 4.5 W/(m K) (monoclinic, single crystal, 303 K, undoped)."], "ground_state": {"method": "r²SCAN", "program": "dft", "energy_above_hull_meV_per_atom": 0, "magnetic_order": "antiferromagnetic", "kind_of_order_is_decided_in_this_method": false}, "notes_on_the_results": {"notes": ["The direction of the lowest principal value lies along b.", "The conductivity would be 16% higher without four-phonon scattering, and unchanged in the relaxation-time approximation.", "Our own correction for the longest sound waves, which phono3py's mesh samples poorly, gives 12% of the conductivity.", "A separate calculation of its harmonic spectrum, by frozen waves, found no imaginary mode at its own wavevectors.", "The remaining notes are on the crystal's structure and ground state.", "The magnetic order is undecided, since the lowest states are too close to rank with confidence.", "The gap depends on the order: in r²SCAN and on the same k-points, another state, with a net moment of 3.5 μB per formula unit, has a gap that is 0.08 eV narrower."]}, "run_times": {"this_property": ["Drawing of randomly displaced supercells: 4 s on 4 vCPUs (AMD EPYC).", "r²SCAN single point, 74 runs (spin-polarised): from 24 s (96 atoms, 4 k-points) to 2.6 min (160 atoms, 6 k-points) on 16 vCPUs, summing to 76 min.", "PBEsol single point (32 atoms, 24 k-points, spin-polarised): 41 s on 4 vCPUs (AMD EPYC).", "PBEsol single point (32 atoms, 96 k-points, spin-polarised): 67 s on 16 vCPUs (Intel Xeon).", "PBEsol relaxation (32 atoms, 24 k-points, spin-polarised, 7 steps): 26 s on 16 vCPUs (AMD EPYC).", "PBEsol single point with band energies, 2 runs (32 atoms, 96 k-points, spin-polarised): 86 s (bands at 85 k-points) and 89 s (bands at 32 k-points) on 16 vCPUs (AMD EPYC).", "PBEsol DFPT permittivity and Born charges with their ground state (32 atoms, 24 k-points, 96-point k-mesh for the field's response in a reduced basis, spin-polarised): 7.2 min on 16 vCPUs (AMD EPYC).", "phono3py and FourPhonon, phonon Boltzmann transport with three-phonon scattering and randomly sampled four-phonon processes, after a fit of force constants to given forces (32 atoms, 175 three-phonon q-points): 9.9 min on 16 vCPUs (AMD EPYC).", "Together these used 26 vCPU-hours."]}}